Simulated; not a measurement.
{"formula": "Pb2B2O5", "space_group": "P1", "property": "doping limits", "method": {"name": "r²SCAN supercells of the charged native defects, at one k-point, corrected for their size, and set against HSE06's band edges", "program": "VASP 6.6.1, with our DFT code for the band edges and the permittivity, and pydefect 0.10.1 for the correction", "known_error": "Where two crystals' limits differed by 0.75 eV or more, the one with the lower value had reached the higher measured carrier density in 26 of 26 p-type pairs, mostly against three oxides, and 36 of 47 n-type ones, and in wide gaps the limits can be too hopeful by 0.7 eV or more."}, "notes": ["A limit is the Fermi level at which the first of these native defects costs nothing, and says nothing of whether a dopant dissolves or is shallow.", "The remaining notes are on the crystal's structure and ground state.", "The gap in r²SCAN is typically 20 to 30% too narrow, by our tests.", "With spin–orbit coupling a gap in r²SCAN is usually too narrow, so it needn't be nearer the real one than the gap without."], "structure": {"cell": {"a": 6.999, "b": 7.243, "c": 7.843, "alpha": 76.39, "beta": 76.63, "gamma": 73.66}, "sites": [["Pb", "1a", 0, 0, 0], ["Pb", "1a", 0.0168, 0.0841, 0.4871], ["Pb", "1a", 0.1926, 0.5564, 0.328], ["Pb", "1a", 0.566, 0.9541, 0.8559], ["Pb", "1a", 0.6642, 0.4707, 0.6621], ["Pb", "1a", 0.7514, 0.4872, 0.1711], ["B", "1a", 0.0431, 0.6396, 0.7983], ["B", "1a", 0.1895, 0.3099, 0.6991], ["B", "1a", 0.2023, 0.3453, 0.0069], ["B", "1a", 0.4906, 0.8596, 0.3942], ["B", "1a", 0.5234, 0.1634, 0.1583], ["B", "1a", 0.53, 0.1572, 0.4825], ["O", "1a", 0.0334, 0.2586, 0.0983], ["O", "1a", 0.0455, 0.1889, 0.7305], ["O", "1a", 0.0782, 0.5215, 0.6735], ["O", "1a", 0.117, 0.562, 0.9557], ["O", "1a", 0.305, 0.266, 0.8427], ["O", "1a", 0.3255, 0.2877, 0.5236], ["O", "1a", 0.3445, 0.3235, 0.1262], ["O", "1a", 0.4699, 0.9702, 0.2272], ["O", "1a", 0.4866, 0.6675, 0.4335], ["O", "1a", 0.5153, 0.9504, 0.5223], ["O", "1a", 0.614, 0.2102, 0.2933], ["O", "1a", 0.6627, 0.1712, 0.5965], ["O", "1a", 0.6709, 0.1463, 0.9938], ["O", "1a", 0.9023, 0.4318, 0.407], ["O", "1a", 0.9314, 0.8271, 0.7695]], "relaxed_in": "r²SCAN", "starting_structure": "a calculated one from the Materials Project"}, "values": {"host_band_gap_eV": 3.76, "p_type_limit_above_valence_band_eV": null, "n_type_limit_below_conduction_band_eV": null, "growth_for_these_limits": "the best for each doping"}, "ground_state": {"method": "r²SCAN", "program": "our DFT code", "energy_above_hull_meV_per_atom": 0, "magnetic_order": "none"}, "notes_on_the_results": {"notes": ["The limits are from vacancies of Pb, B and O; interstitial Pb, B and O; the antisites O on B, O on Pb, B on O and Pb on O. Of the sites of Pb, B and O, only three each were calculated. Net charges are in brackets, with any spin. With its electrons paired, each is taken at its usual charges, or, if it has none, at growing charges of both signs, up to one that is too great for it, and beyond 4 only as far as its ions' full charges lead. Unpaired electrons are tried where one of those states has a level for them. A listed state needn't be the defect's stable one anywhere in the gap, and at a high charge may include carriers that the host traps beside it. The supercell has 108 atoms, and its images lie 11.7 Å apart. There, at one mean-value k-point, away from Γ, VASP relaxed 150 defect structures with PBEsol, and then, with r²SCAN, each defect's best at each charge that it held. A relaxation stops, often at its first step in the second functional, once it is predicted to gain under 4 meV more in the first or 8 meV in the second, and that gain is counted. One that runs out of steps may have up to 50 meV left. The size correction (after Kumagai and Oba) uses a static permittivity of 10.8 to 16.0 by axis.", "Aligned by the mean electrostatic potential, HSE06's valence-band top lies 0.48 eV below r²SCAN's, and its conduction-band bottom 0.19 eV above r²SCAN's, whose gap is 3.09 eV with the supercell's settings. These values leave out spin–orbit coupling, which narrows the ground state's gap by 0.14 eV. HSE06 can make a gap this wide too narrow, and both limits too hopeful. In our tests the limits were up to 0.7 eV too hopeful in main-group oxides and nitrides, and the gaps fell shortest in salts, while those of titanates and a tantalate were about right. The chemical potentials are bounded by the crystal's competing phases, calculated in our DFT code with r²SCAN at 0 K, and by O₂ at 1000 K and 1 bar, with free energies from CODATA and the NIST-JANAF tables. Any lower form of its own formula is ignored.", "p-type limit: not settled, since the atoms didn't settle around one form of the O vacancy (2+), which might pin first. The structures that did settle put it at 1.04 eV or more, counted from the valence-band top into the gap. With the Fermi level at that value, the O vacancy (2+) costs nothing. This is with chemical potentials, counted from the elements at 0 K, of −1.55 eV for Pb, −4.95 eV for B and −1.10 eV for O, in equilibrium with O₂ gas at 1000 K and 1 bar and solid Pb₆B₁₀O₂₁ from the Materials Project.", "In that growth, with the Fermi level at the valence-band top, the formation energies, in the order in which the donors would pin it, are −2.08 eV for the O vacancy (2+), −2.22 eV for Pb on O (4+), −0.86 eV for interstitial Pb (2+), −0.21 eV for Pb on O (3+, spin 1/2), 2.17 eV for B on O (3+), 1.73 eV for Pb on O (2+), 2.47 eV for O on Pb (2+), 1.31 eV for interstitial Pb (+, spin 1/2), 4.51 eV for B on O (2+, spin 1/2), 6.79 eV for O on B (3+), 2.77 eV for O on Pb (+, spin 1/2), 6.29 eV for O on B (2+, spin 1/2), 4.15 eV for Pb on O (+, spin 1/2), 4.54 eV for O on B (+) and 7.66 eV for B on O (+, spin 1). Where a defect costs more at a greater charge, by these energies it never takes that charge with the Fermi level in the gap. For interstitial B (3+), a lower form of B on O (+, spin 1) and B on O (5+) there is only a rough estimate from PBEsol, by which each would pin the Fermi level later. Around the O vacancy (2+), its 4 nearest Pb (at first 2.24 to 2.39 Å away) move by 0.2 to 0.5 Å outwards.", "n-type limit: not settled, since the atoms didn't settle around one form of O on Pb (4−), which might pin first. The structures that did settle put it at 0.53 eV or more, counted from the conduction-band bottom into the gap. With the Fermi level at that value, the Pb vacancy (2−) costs nothing. This is with chemical potentials, counted from the elements at 0 K, of 0.00 eV for Pb, −2.62 eV for B and −2.65 eV for O, in equilibrium with elemental Pb and solid Pb₆B₁₀O₂₁ from the Materials Project.", "In that growth, with the Fermi level at the conduction-band bottom, the formation energies, in the order in which the acceptors would pin it, are −1.05 eV for the Pb vacancy (2−), −0.75 eV for interstitial O (2−), −0.74 eV for the B vacancy (3−), −0.51 eV for O on Pb (4−), 1.14 eV for O on Pb (3−, spin 1/2), 1.71 eV for Pb on O (2−), 1.77 eV for the B vacancy (2−, spin 1/2), 4.90 eV for O on B (5−), 3.38 eV for O on B (3−), 4.77 eV for Pb on O (4−), 2.69 eV for O on Pb (2−), 1.43 eV for interstitial O (−, spin 1/2), 4.59 eV for B on O (3−), 1.57 eV for the Pb vacancy (−, spin 1/2), 2.19 eV for Pb on O (−, spin 1/2), 4.99 eV for B on O (2−, spin 1/2), 5.25 eV for O on Pb (−, spin 1/2), 5.30 eV for B on O (−) and 6.66 eV for O on B (−). Where a defect costs more at a greater charge, by these energies it never takes that charge with the Fermi level in the gap. For a lower form of O on B (−) and O on B (2−) there is only a rough estimate from PBEsol, by which each would pin the Fermi level later. Around the Pb vacancy (2−), its 5 nearest O (at first 2.30 to 2.73 Å away) move by up to 0.3 Å outwards.", "Interstitial Pb (4+), interstitial Pb (3+), O on Pb (4+) and O on Pb (3+) are left out, since each doesn't hold that charge here, and takes electrons from the valence band or from distant atoms. O on B (4−) and Pb on O (3−) are left out, since each doesn't hold that charge here, and gives electrons to the conduction band or to distant atoms. Whether a defect holds a charge was tested only in PBEsol or r²SCAN, so a state that is left out might be held with the Fermi level between r²SCAN's band edge and HSE06's. A hole or an electron in a wide orbital that is made of a band's own states is taken to move with that band's edge from r²SCAN to HSE06. The formation energies above include that change, which is 0.97 eV for O on B (3+), 0.48 eV for O on B (2+, spin 1/2), 0.38 eV for O on B (5−) and 0.38 eV for Pb on O (4−)."]}, "run_times": {"this_property": ["Our DFT code, r²SCAN single point (27 atoms, 36 k-points): 12 s on 16 vCPUs (AMD EPYC).", "Our DFT code, HSE06 single point with band energies (27 atoms, 18 k-points, bands at 4 k-points): 3.3 min on 16 vCPUs (AMD EPYC).", "Our DFT code, r²SCAN single point with band energies (27 atoms, 60 k-points, bands at 4 k-points): 17 s on 16 vCPUs (AMD EPYC).", "Our DFT code, r²SCAN DFPT Γ-point phonons, permittivity and Born charges with their ground state (27 atoms, 36 k-points, further k-points of its own for the field's response): 1.8 min on 16 vCPUs (AMD EPYC).", "pydefect, finite-size charge corrections, 189 runs: 2 to 5 s each on 4 vCPUs, summing to 8.4 min.", "Our DFT code, r²SCAN DFPT permittivity and Born charges with their ground state (27 atoms, 36 k-points, further k-points of its own for the field's response): 22 s on 16 vCPUs (AMD EPYC).", "Our DFT code, RPA@r²SCAN dielectric matrix at one q-point with its ground state (27 atoms, 2 k-points, 1,523 empty bands, 150 eV screening cutoff): 48 s on 16 vCPUs (Intel Xeon).", "Our DFT code, DD-RSH-CAM single point (27 atoms, 18 k-points): 2.0 min on 16 vCPUs (Intel Xeon).", "Our DFT code, DD-RSH-CAM's screened stand-in single point with band energies (27 atoms, 18 k-points, bands at 4 k-points): 2.9 min on 16 vCPUs (Intel Xeon).", "Its runs, timed or not, include those on the perfect crystal, and any on an element, but not those behind its hull of competing phases."]}}